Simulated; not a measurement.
{"formula": "Cd(OH)Cl", "space_group": "P6_3mc", "property": "surface energy and band edges", "of": {"face": "(1 0 -1 0)", "termination": "half a plane of O2H2, with CdCl at 1.06 Å beneath it as cut"}, "method": {"name": "r²SCAN+rVV10 on a slab, with HSE06 for the band edges that are marked so", "program": "dft", "known_error": "In our tests on ten faces, ionisation energies were on average 0.4 eV off in HSE06 and 0.8 in r²SCAN, and up to 1.1 and 1.7 too low (MgO), and seven faces' affinities 0.3 and 0.4 eV off on average, and up to 0.9 and 1.2; the surface energy is untested."}, "notes": ["The band edges are the crystal's own, and leave out the face's states in the gap.", "Layers, chains or molecules can stay where the learned potential left them, with forces under the limit, so the outer atoms' moves are unsure.", "The cut leaves half of one plane on each side, and a face that ends in a whole plane can have very different values.", "The slab is bare and stoichiometric. A learned potential (PET-OMat) chose its cut and starting positions, from which r²SCAN+rVV10 relaxed it, with its middle held. A reconstruction may have been missed.", "The remaining notes are on the crystal's structure and ground state.", "The gap in r²SCAN+rVV10 is typically 20 to 30% too narrow, by our tests."], "structure": {"cell": {"a": 3.674, "c": 10.079}, "sites": [["Cd", "2b", "1/3", "2/3", 0], ["O", "2a", 0, 0, 0.0773], ["H", "2a", 0, 0, 0.1735], ["Cl", "2b", "1/3", "2/3", 0.3311]], "relaxed_in": "r²SCAN+rVV10", "starting_structure": "a measured one from the Crystallography Open Database", "slab": {"atoms": 48, "thickness_A": 19.1, "surface_cell": {"a": 3.67, "b": 10.08, "gamma": 90.0}}}, "values": {"surface_energy_J_per_m2": 0.51, "ionisation_energy_eV": 7.77, "electron_affinity_eV": 4.68, "ionisation_energy_hse06_eV": 8.41, "electron_affinity_hse06_eV": 4.35, "gap_at_face_eV": 2.59, "filled_surface_states_above_valence_top_eV": 0.5, "tensile_surface_stress_averaged_over_directions_N_per_m": 0.5, "outer_atoms_move_out_from_slab_middle_A": {"O": -0.29, "H": -0.04}}, "ground_state": {"method": "r²SCAN+rVV10", "program": "dft", "energy_above_hull_meV_per_atom": 0, "magnetic_order": "none"}, "notes_on_the_results": {"notes": ["The cut breaks 5.4 Cd–Cl (2.72 Å) and 5.4 Cd–O (2.26 Å) bonds per nm², besides 5.4 H–Cl (2.65 Å) contacts, for the two new faces together."]}, "run_times": {"this_property": ["The learned potential PET-OMat, first guess at the structure, which DFT may not use (8 atoms): 17 s on 4 vCPUs (AMD EPYC).", "The learned potential PET-OMat, screening and relaxations of candidate slabs, 5 runs (at most 128 atoms): from 45 s (1 face) to 10 min (13 faces) on 16 vCPUs (AMD EPYC), summing to 19 min.", "r²SCAN+rVV10 relaxation in a fixed cell, 2 runs (10 k-points, cell with vacuum): 23 s (32 atoms, 6 steps) and 33 s (48 atoms, 5 steps) on 16 vCPUs (AMD EPYC).", "r²SCAN+rVV10 single point, 11 runs: from 7 s (8 atoms, 108 k-points) to 2.2 min (8 atoms, 1,875 k-points) on 4 vCPUs (AMD EPYC), summing to 7.0 min.", "r²SCAN+rVV10 single point, 9 runs: from 18 s (24 atoms, 225 k-points, cell with vacuum) to 4.4 min (88 atoms, 45 k-points, cell with vacuum) on 16 vCPUs (AMD EPYC), summing to 11 min.", "r²SCAN+rVV10 single point with band energies (48 atoms, 12 k-points, bands at 21 k-points, cell with vacuum): 44 s on 16 vCPUs (AMD EPYC).", "r²SCAN+rVV10 single point with band energies, 2 runs (8 atoms, bands at 1 k-point): 6 s (72 k-points) and 7 s (50 k-points) on 4 vCPUs (AMD EPYC).", "HSE06 single point with band energies (8 atoms, 50 k-points, bands at 2 k-points): 13 s on 16 vCPUs (AMD EPYC).", "HSE06 single point (32 atoms, 8 k-points, cell with vacuum): 75 s on 16 vCPUs (AMD EPYC).", "Together these used 9.4 vCPU-hours.", "These runs were for 5 cuts of its faces together."]}}